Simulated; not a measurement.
{"material": "amorphous Ba₀.₈Nb₀.₂O₁.₁₁N₀.₁₂ on 4H-SiC", "family": "amorphous insulators on GaN and silicon carbide", "design": {"channel": "4H-SiC", "host": "Ba", "guest": "Nb", "share": 0.2, "nitrogen": 0.1}, "what": "band alignment of amorphous Ba₀.₈Nb₀.₂O₁.₁₁N₀.₁₂ on 4H-SiC(0001)", "method": "The line-up is the mean of 10 stacks in r²SCAN, and the insulator's edges are the median of 6 vibrating cells in dielectric-dependent PBE0. All were quenched with the learned potential PET-MAD. The channel's edges are HSE06's, with spin–orbit coupling. The code is our DFT code, but for the channel's lattice and spin–orbit shift and the permittivity, which are VASP's. The interfaces are abrupt, with no interlayer. A stack has a gap if r²SCAN gives it over 0.3 eV at its one k-point. The others are averaged in, and the barriers are unsound if they are the majority. The optical permittivity is from r²SCAN in VASP.", "check_against_measurements": {"summary": "Barriers for holes were compared with 18 photoemission values from three groups, mostly of simple oxides on GaN. A change of insulator within one group's values was 0.63 eV off, against 1.03 eV for predicting no change, but among the metal oxides alone it was hardly better than predicting no change. Barriers for electrons failed the same check (1.6 eV off, no better than no change), and oxynitrides, the interface's own dipole and the other properties are unchecked.", "properties": {"barrier for holes": {"bar": "missed, with an error in a change of 0.63 eV, where 0.5 was allowed and predicting no change gives 1.03", "least_change_taken_as_resolved": "0.65 eV"}}, "failed": {"barrier for electrons": "an error in a change of 1.63 eV, against a bar of 0.50 and 1.60 for predicting no change"}}, "known_limit": "Against 12 measured cases on GaN and SiC, ten of this method's conduction edges were within about 0.8 eV, as often high as low. MgO's was about 3 eV too low, and that of an oxide of Al and Ti 1.5 eV too high. So a change in the barrier for electrons between insulators was no better than predicting none.", "caveats": ["By our own rule, a cell is partly crystallised if its cations' strongest Bragg peak is over half a perfect crystal's. Glassy ones have 0.15 to 0.4 of it, and some lie between.", "The hybrid's gaps of these glasses can miss those of real films by about 2 eV either way. Silica's is 9.9 eV against a measured 8.9 (Afanas'ev and Stesmans, 2000), and MgO's barriers on GaN are 2.3 eV for holes and 0.1 for electrons, against a measured 1.2 and 2.8 (Supardan and colleagues, 2019)."], "percent_of_stacks_with_a_gap": 90.0, "channel_gap_ev": 3.137, "values": {"electron_barrier_ev": -0.295, "hole_barrier_ev": 1.475, "insulator_gap_ev": 4.317}, "standard_errors_of_sampling": {"electron_barrier_ev": 0.189, "hole_barrier_ev": 0.192, "insulator_gap_ev": 0.079}, "partly_crystallised_but_counted_with_the_rest": {"stacks": "1 of 10", "cells_of_the_glass": "0 of 6"}, "definitions": "The barrier for holes is the channel's valence edge less the insulator's, and that for electrons is the insulator's conduction edge less the channel's. By our own rule, the glass's valence edge passes over one filled level for every 20 anions, which in oxides usually puts it 0.2 to 0.7 eV under the highest, and with nitrogen can put it further. Its conduction edge passes over up to as many empty levels that are spread over fewer than ten atoms.", "run_times": ["r²SCAN and HSE06 on the channel's crystal in our DFT code (8 atoms): 8 s on 16 vCPUs (Intel Xeon).", "melt, quench and vibrations of the glass with PET-MAD, 6 runs (90 atoms): 1,623 to 1,801 s each on 4 vCPUs (AMD EPYC).", "r²SCAN relaxation of the glass in our DFT code, 6 runs (90 atoms): 170 to 760 s each on 16 vCPUs (AMD EPYC, Intel Xeon).", "levels of the glass in our DFT code, once with HSE06 and twice with dielectric-dependent PBE0, 6 runs (90 atoms): 284 to 591 s each on 16 vCPUs (AMD EPYC, Intel Xeon).", "melt and quench of the insulator on the channel with PET-MAD, 10 runs (269 atoms): 977 to 3,625 s each on 16 vCPUs (AMD EPYC).", "r²SCAN relaxation of the stack in our DFT code, 10 runs (365 atoms): 337 to 816 s each on 16 vCPUs (AMD EPYC, Intel Xeon)."]}